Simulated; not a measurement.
{"formula": "RbAu(SO4)2", "space_group": "P-1", "property": "electric field gradients and quadrupole couplings", "method": {"name": "r²SCAN", "program": "dft", "known_error": "These runs use's own PAW data, which differ from the ground state's."}, "notes": ["The gradients are for atoms at rest. Vzz is the tensor's principal value of largest size. A coupling is the size of eQVzz/h, for the isotope's tabulated quadrupole moment Q (Stone, IAEA, INDC(NDS)-0833, 2021). A site's number counts its element's sites in the structure's order.", "Spin–orbit coupling is left out, which can move the gradients at and beside Au. In our tests it moved some heavy elements' by next to nothing, and Bi's in Bi₂Se₃ by over half.", "The remaining notes are on the crystal's structure and ground state.", "In our tests on compounds of Rh, Ir, Pd, Pt or Au with oxygen or a halogen, the gap in r²SCAN was typically 30 to 50% narrower than HSE06's, which may itself be too wide."], "caution": "Some of these results are doubtful; see the notes after them.", "values": {"sites": {"Rb": {"Vzz_1e21_V_per_m2": -1.92, "asymmetry": 0.09, "isotope": "87Rb", "quadrupole_coupling_size_MHz": 6.21, "highest_NQR_line_MHz": 3.11}, "Au": {"Vzz_1e21_V_per_m2": 7.7, "asymmetry": 0.38, "Vzz_axis": "at 85° to its shortest bond (to O)", "isotope": "197Au", "quadrupole_coupling_size_MHz": 102, "highest_NQR_line_MHz": 52.2}, "S": {"Vzz_1e21_V_per_m2": -5.41, "asymmetry": 0.81, "isotope": "33S", "quadrupole_coupling_size_MHz": 9.08, "highest_NQR_line_MHz": 5.01}, "O1": {"Vzz_1e21_V_per_m2": 14.8, "asymmetry": 0.87, "isotope": "17O", "quadrupole_coupling_size_MHz": 9.17, "highest_NQR_line_MHz": 2.48}, "O2": {"Vzz_1e21_V_per_m2": 14.9, "asymmetry": 0.91, "isotope": "17O", "quadrupole_coupling_size_MHz": 9.24, "highest_NQR_line_MHz": 2.48}, "O3": {"Vzz_1e21_V_per_m2": 12.0, "asymmetry": 0.17, "isotope": "17O", "quadrupole_coupling_size_MHz": 7.41, "highest_NQR_line_MHz": 2.21}, "O4": {"Vzz_1e21_V_per_m2": 11.7, "asymmetry": 0.1, "isotope": "17O", "quadrupole_coupling_size_MHz": 7.26, "highest_NQR_line_MHz": 2.17}}}, "structure": {"cell": {"a": 4.221, "b": 5.041, "c": 8.89, "alpha": 78.09, "beta": 89.04, "gamma": 74.19}, "sites": [["Rb", "1a", 0, 0, 0], ["Au", "1g", 0, 0.5, 0.5], ["S", "2i", 0.456, 0.614, 0.7363], ["O", "2i", 0.2162, 0.7369, 0.5951], ["O", "2i", 0.2474, 0.6015, 0.313], ["O", "2i", 0.3226, 0.4498, 0.8604], ["O", "2i", 0.4558, 0.1469, 0.2309]], "relaxed_in": "r²SCAN", "starting_structure": "a measured one from the Crystallography Open Database"}, "ground_state": {"method": "r²SCAN", "program": "dft", "energy_above_hull_meV_per_atom": 0, "magnetic_order": "none"}, "notes_on_the_results": {"notes": ["By Löwdin's projections in the DFT code, Au's d orbitals hold 9.00 electrons, and dxy + dx²−y² − (dxz + dyz)/2 − dz² is −0.72, with z along the axis of Vzz. These counts move charge from anions to cations, so they compare only between sites with like neighbours, and to about 0.03 electron. A positive imbalance makes Vzz more positive, but uneven p orbitals, which aren't counted, often outweigh it.", "The gradient at Au is less sure than the known error says. Those of linear gold(I) were 11 to 38% too small, and those of square-planar gold(III) up to 1.9 mm/s off, most of all where the measured one is near zero.", "Where the asymmetry is near 1, Vzz's sign and axis say little."]}, "run_times": {"this_property": ["r²SCAN single point with electric field gradients (12 atoms, 240 k-points): 64 s on 4 vCPUs (Intel Xeon).", "r²SCAN single point (12 atoms, 240 k-points): 8 s on 16 vCPUs (AMD EPYC).", "Together these used 6.4 vCPU-minutes."]}}